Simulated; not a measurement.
{"material": "amorphous SiO₂/largely crystalline HfO₂ with an oxide layer of 75% Sr and 25% Ti", "family": "dipole layers between amorphous silica and largely crystalline hafnia", "design": {"dopant": "Ti", "codopant": "Sr", "share": 75}, "added_cations_1e14_per_cm2": {"Sr": 5.44, "Ti": 1.81}, "method": "Learned potentials made this structure. NEP89 quenched the two films, and PET-MAD relaxed them, and then, with every mass set to 25 u, melted the middle of the stack at 5000 K, held it at 3200 K for 4.5 ps, cooled it to 1400 K in 9 ps and then to 100 K, and relaxed it. r²SCAN at 500 eV (PAW, Γ point, dipole correction) then relaxed it for up to 12 steps, towards 0.12 eV/Å. Atoms tagged 0 stayed where the potentials put them, and those tagged 2 moved as one body. The undoped stacks' and crystalline oxides' values were calculated beforehand in the DFT code, with the same PAW files. A threshold shift is the vacuum step of a blank, which is the same stack with a layer of HfO₂, less this stack's.", "check_against_measurements": "This method missed its check: for six elements, differences between mean shifts were 0.32 V off, where 0.25 was allowed and predicting no change gives 0.44. That supports a large change's direction, and not its size. The other quantities are unchecked. Measured with Sr alone, in other stacks: the most negative of five caps of unknown dose (Kirsch et al., Applied Physics Letters, 2008), whose shifts were 0.25 to 0.6 V in size (Sivasubramani et al., VLSI Symposium 2007). Measured with Ti alone, in other stacks: about +0.25 V for 1 nm of its oxide (Maeng et al., Applied Physics Letters 96, 082905, 2010).", "limits": "There is no silicon channel, gate metal or fixed charge, and the layer was put at the interface by hand. The potentials have no explicit long-range electrostatics. PET-MAD's energies favour large dipoles more than r²SCAN's do, so it probably exaggerates differences between layers. The slab's free faces can set its gap. The melt's height is fixed by an assumed volume for each oxide, which the added thickness mostly repeats.", "note": "This is one small glass. Its step scatters from glass to glass by 0.6 to 1.2 V, depending on the layer, so only the mean of many is a prediction. A state's shares are as the DFT code divides it among the atoms, and another division would give other shares.", "zero_of_the_shifts": "The blank only adds HfO₂ to HfO₂, which should shift nothing, yet its vacuum step lies 0.26 ± 0.05 V from that of the stack with no layer, for an unknown cause. So the zero of these shifts is unsure by about that much, and those from the blank were mostly more negative than the measured ones.", "threshold_shift_of_all_cells_V": {"mean": -0.927, "standard_error": 0.08, "cells": 128, "mean_from_the_stack_with_no_layer": -0.662}, "r2SCAN": {"vacuum_step_hafnia_less_silica_eV": -1.205, "slab_gap_eV": 4.087, "highest_filled_state_shares": {"O": 0.94, "Si": 0.02, "Hf": 0.01, "Sr": 0.01, "Ti": 0.01}, "lowest_empty_state_shares": {"O": 0.21, "Si": 0.01, "Hf": 0.03, "Sr": 0.0, "Ti": 0.74}, "threshold_shift_V": -0.388, "largest_force_left_eV_per_angstrom": 0.296, "dopants": {"Sr": {"effective_coordination_number": 5.63, "oxygen_bond_angstrom": 2.55, "share_of_its_oxygens_on_Si": 0.54, "share_of_its_oxygens_on_Hf": 0.5}, "Ti": {"effective_coordination_number": 4.27, "oxygen_bond_angstrom": 1.848, "share_of_its_oxygens_on_Si": 0.44, "share_of_its_oxygens_on_Hf": 0.44}}, "Si_O_Si_bridges": 42, "oxygens_on_one_Si": 12, "O_O_bonds": 0}, "structure_from_the_learned_potentials": {"cell_angstrom": [10.5, 10.5, 29.0], "elements": "O O O Si O O Si O O Si Si Si O O Si Si O Si O Si O Si Si Si O O Si O Si O O O Si Si O O Si O O Si O O Si O O O O O O O O O O Si O Si Si O O Si O O O O O O O O Si O O O O O O O Hf Hf Hf Hf Hf Hf O Hf O Hf O O O O Hf O Hf O O O Hf O O Hf O O O O O O Hf Hf O O O O Hf Hf O O O O O O O O O O Hf O O O O O Hf Hf Hf Hf O Hf O Hf O O O O O Hf O O Sr Ti Sr O Sr Sr O O Ti Sr O O O O Sr O", "tags": "100100001000001110111101111100100010100001000010111100110001100001110101211222212111111212221122221122111111212121212111212221212211222212121221111111111111111111", "positions_angstrom": [[10.2, 9.975, 10.892], [1.394, 6.51, 7.537], [8.62, 4.161, 5.28], [0.548, 6.118, 10.76], [8.257, 10.079, 8.819], [5.277, 7.773, 5.751], [3.845, 8.242, 6.319], [9.301, 0.424, 6.718], [5.34, 8.332, 10.267], [4.896, 7.31, 9.03], [1.675, 0.043, 8.905], [8.517, 4.153, 8.408], [9.757, 8.275, 7.451], [2.667, 0.768, 7.868], [8.574, 10.039, 10.529], [8.221, 0.482, 13.56], [6.714, 0.784, 14.22], [6.628, 7.547, 6.605], [4.206, 6.082, 9.874], [0.92, 0.447, 11.454], [4.127, 2.449, 10.13], [5.283, 1.487, 13.922], [4.367, 3.67, 6.322], [6.569, 7.984, 11.378], [7.974, 8.577, 10.838], [0.692, 4.542, 10.685], [7.318, 4.877, 11.286], [1.996, 6.837, 11.079], [2.022, 5.938, 6.154], [6.277, 7.185, 8.172], [8.09, 0.498, 11.817], [3.202, 4.806, 6.188], [3.911, 0.792, 6.858], [8.727, 9.536, 7.369], [6.454, 2.23, 9.823], [3.847, 7.892, 7.923], [9.518, 5.401, 13.157], [3.892, 2.138, 5.9], [4.679, 3.568, 7.912], [0.535, 7.675, 8.258], [0.061, 2.708, 6.448], [8.276, 4.497, 12.544], [7.195, 4.681, 5.95], [7.486, 8.92, 6.538], [1.434, 8.998, 8.501], [0.747, 5.16, 5.438], [8.97, 6.267, 14.361], [3.81, 9.864, 6.077], [10.421, 6.995, 9.567], [9.133, 1.602, 14.284], [5.246, 2.95, 14.542], [1.496, 10.342, 12.835], [7.202, 4.192, 7.488], [10.064, 4.243, 6.099], [6.827, 6.392, 11.39], [3.406, 5.984, 11.361], [5.148, 2.332, 8.84], [7.341, 6.294, 5.889], [0.371, 0.977, 8.704], [5.441, 2.545, 11.118], [2.18, 0.092, 10.434], [2.702, 7.331, 5.565], [9.688, 4.899, 7.551], [8.979, 2.593, 8.524], [5.714, 4.137, 5.472], [4.133, 6.733, 12.566], [3.004, 4.506, 11.946], [8.108, 4.693, 9.877], [9.943, 1.676, 7.573], [5.982, 3.984, 11.597], [5.21, 1.019, 7.854], [6.137, 8.604, 12.768], [9.992, 0.946, 23.72], [2.746, 7.387, 19.462], [10.162, 2.179, 19.039], [1.243, 3.34, 21.704], [2.995, 4.757, 22.186], [1.243, 2.094, 23.292], [8.248, 7.339, 23.295], [9.882, 5.881, 18.296], [6.495, 4.758, 22.185], [8.289, 3.041, 19.364], [2.756, 2.072, 19.414], [6.516, 5.548, 17.956], [10.174, 7.347, 19.632], [3.047, 0.583, 18.098], [5.132, 6.838, 18.741], [8.254, 8.588, 21.713], [1.481, 9.42, 15.292], [1.244, 5.867, 21.905], [9.996, 10.003, 22.198], [1.246, 8.589, 21.712], [1.167, 3.352, 19.601], [9.912, 4.551, 20.049], [9.999, 8.635, 23.675], [2.994, 8.637, 23.668], [8.244, 2.092, 23.29], [2.992, 3.39, 23.661], [3.111, 6.646, 16.573], [2.179, 0.806, 14.631], [9.993, 3.388, 23.666], [4.743, 0.619, 21.902], [3.013, 9.87, 20.078], [6.396, 5.666, 16.044], [6.473, 9.49, 20.011], [9.963, 9.828, 20.087], [4.571, 8.527, 19.594], [3.21, 5.767, 18.352], [4.746, 5.871, 21.897], [1.286, 4.835, 18.202], [6.492, 3.388, 23.656], [3.101, 4.507, 20.086], [2.992, 10.005, 22.194], [6.486, 0.536, 18.396], [2.999, 6.194, 23.714], [6.526, 4.382, 19.861], [8.246, 0.615, 21.906], [8.396, 4.46, 17.836], [4.701, 9.733, 18.002], [2.125, 1.407, 16.526], [2.994, 0.949, 23.717], [8.645, 9.517, 14.089], [1.242, 0.617, 21.907], [4.741, 3.345, 21.702], [6.494, 10.006, 22.194], [6.582, 1.822, 19.924], [6.496, 6.195, 23.713], [4.097, 0.408, 14.326], [8.25, 3.34, 21.704], [8.247, 5.868, 21.902], [8.401, 8.596, 19.544], [4.78, 3.096, 19.537], [4.742, 2.095, 23.286], [4.747, 7.341, 23.292], [9.995, 6.193, 23.718], [9.996, 4.755, 22.19], [8.05, 9.719, 17.941], [1.246, 7.34, 23.296], [4.677, 4.395, 17.975], [6.497, 8.637, 23.666], [7.97, 6.921, 18.481], [4.745, 8.593, 21.71], [6.492, 0.948, 23.714], [1.184, 8.722, 19.62], [5.179, 1.475, 12.271], [0.232, 4.366, 13.414], [7.607, 3.428, 15.236], [1.348, 3.508, 12.233], [9.923, 0.557, 17.023], [7.783, 1.904, 17.653], [0.034, 8.402, 13.326], [7.143, 7.747, 14.834], [4.846, 1.715, 18.014], [0.588, 1.99, 11.488], [1.646, 7.616, 15.893], [3.696, 5.008, 14.413], [1.586, 6.82, 14.382], [2.164, 2.546, 13.652], [1.418, 9.81, 18.022], [9.999, 6.455, 11.979], [3.855, 9.176, 12.269], [0.197, 7.07, 16.929]]}, "structure_after_r2SCAN": {"cell_angstrom": [10.5, 10.5, 29.0], "elements": "O O O Si O O Si O O Si Si Si O O Si Si O Si O Si O Si Si Si O O Si O Si O O O Si Si O O Si O O Si O O Si O O O O O O O O O O Si O Si Si O O Si O O O O O O O O Si O O O O O O O Hf Hf Hf Hf Hf Hf O Hf O Hf O O O O Hf O Hf O O O Hf O O Hf O O O O O O Hf Hf O O O O Hf Hf O O O O O O O O O O Hf O O O O O Hf Hf Hf Hf O Hf O Hf O O O O O Hf O O Sr Ti Sr O Sr Sr O O Ti Sr O O O O Sr O", "tags": "100100001000001110111101111100100010100001000010111100110001100001110101211222212111111212221122221122111111212121212111212221212211222212121221111111111111111111", "positions_angstrom": [[10.181, 9.994, 10.797], [1.394, 6.51, 7.537], [8.62, 4.161, 5.28], [0.522, 6.096, 10.712], [8.257, 10.079, 8.819], [5.277, 7.773, 5.751], [3.845, 8.242, 6.319], [9.301, 0.424, 6.718], [5.363, 8.302, 10.289], [4.896, 7.31, 9.03], [1.675, 0.043, 8.905], [8.517, 4.153, 8.408], [9.757, 8.275, 7.451], [2.667, 0.768, 7.868], [8.552, 10.003, 10.482], [8.255, 0.421, 13.469], [6.764, 0.584, 14.178], [6.628, 7.547, 6.605], [4.182, 6.082, 9.821], [0.847, 0.535, 11.355], [4.157, 2.43, 10.151], [5.41, 1.404, 13.838], [4.367, 3.67, 6.322], [6.585, 7.939, 11.4], [8.002, 8.532, 10.849], [0.72, 4.544, 10.541], [7.365, 4.848, 11.297], [1.946, 6.855, 11.05], [2.022, 5.938, 6.154], [6.277, 7.185, 8.172], [8.073, 0.45, 11.764], [3.202, 4.806, 6.188], [3.911, 0.792, 6.858], [8.727, 9.536, 7.369], [6.487, 2.249, 9.776], [3.847, 7.892, 7.923], [9.596, 5.324, 13.179], [3.892, 2.138, 5.9], [4.679, 3.568, 7.912], [0.535, 7.675, 8.258], [0.061, 2.708, 6.448], [8.337, 4.438, 12.531], [7.195, 4.681, 5.95], [7.486, 8.92, 6.538], [1.434, 8.998, 8.501], [0.747, 5.16, 5.438], [8.996, 6.019, 14.476], [3.81, 9.864, 6.077], [10.384, 7.019, 9.562], [9.138, 1.593, 14.114], [5.442, 2.877, 14.397], [1.306, 10.465, 12.783], [7.202, 4.192, 7.488], [10.064, 4.243, 6.099], [6.845, 6.35, 11.416], [3.374, 6.016, 11.286], [5.148, 2.332, 8.84], [7.341, 6.294, 5.889], [0.371, 0.977, 8.704], [5.506, 2.515, 11.094], [2.158, 0.123, 10.435], [2.702, 7.331, 5.565], [9.688, 4.899, 7.551], [8.979, 2.593, 8.524], [5.714, 4.137, 5.472], [4.104, 6.746, 12.492], [3.04, 4.52, 11.793], [8.128, 4.703, 9.874], [9.943, 1.676, 7.573], [6.029, 3.949, 11.614], [5.21, 1.019, 7.854], [6.197, 8.544, 12.81], [9.69, 0.774, 23.061], [2.522, 7.196, 18.907], [9.855, 2.0, 18.511], [0.941, 3.167, 21.045], [2.694, 4.584, 21.526], [0.941, 1.922, 22.633], [7.947, 7.166, 22.636], [9.663, 5.736, 17.788], [6.193, 4.586, 21.526], [7.994, 2.872, 18.795], [2.518, 1.88, 18.908], [6.264, 5.406, 17.414], [9.732, 7.1, 19.218], [2.741, 0.369, 17.592], [4.927, 6.669, 18.226], [7.952, 8.416, 21.054], [2.133, 9.318, 14.934], [0.943, 5.695, 21.246], [9.694, 9.831, 21.539], [0.945, 8.416, 21.053], [0.908, 3.132, 18.952], [9.668, 4.4, 19.408], [9.697, 8.463, 23.016], [2.692, 8.465, 23.009], [7.942, 1.92, 22.631], [2.691, 3.217, 23.001], [3.1, 6.469, 16.001], [2.227, 0.875, 14.38], [9.692, 3.216, 23.006], [4.442, 0.446, 21.242], [2.687, 9.674, 19.416], [6.159, 5.588, 15.51], [6.189, 9.367, 19.367], [9.643, 9.621, 19.381], [4.286, 8.359, 18.976], [2.913, 5.586, 17.772], [4.444, 5.699, 21.238], [1.016, 4.627, 17.554], [6.19, 3.216, 22.997], [2.809, 4.329, 19.443], [2.691, 9.833, 21.535], [6.174, 0.394, 17.746], [2.697, 6.022, 23.054], [6.25, 4.229, 19.258], [7.945, 0.443, 21.247], [8.151, 4.329, 17.303], [4.404, 9.551, 17.384], [1.723, 1.433, 16.177], [2.692, 0.776, 23.057], [8.809, 9.516, 14.061], [0.94, 0.444, 21.248], [4.44, 3.173, 21.043], [6.192, 9.834, 21.535], [6.254, 1.662, 19.303], [6.194, 6.023, 23.054], [4.165, 0.454, 14.274], [7.948, 3.167, 21.045], [7.945, 5.696, 21.242], [8.079, 8.449, 18.895], [4.484, 2.915, 18.9], [4.441, 1.922, 22.627], [4.446, 7.169, 22.633], [9.693, 6.021, 23.059], [9.694, 4.582, 21.531], [7.685, 9.526, 17.226], [0.944, 7.168, 22.637], [4.41, 4.247, 17.352], [6.195, 8.465, 23.006], [7.774, 6.836, 17.649], [4.444, 8.421, 21.05], [6.19, 0.776, 23.055], [0.833, 8.413, 18.865], [5.339, 1.374, 12.191], [0.324, 4.289, 13.331], [7.723, 3.488, 14.923], [1.413, 3.516, 12.073], [9.627, 0.5, 16.46], [7.513, 1.776, 17.102], [-0.004, 8.446, 12.912], [7.267, 7.798, 14.968], [4.525, 1.543, 17.388], [0.505, 2.067, 11.339], [1.712, 7.624, 15.568], [4.05, 4.874, 14.218], [1.178, 6.856, 14.152], [2.383, 2.548, 13.344], [1.075, 9.712, 17.427], [9.951, 6.354, 11.939], [3.884, 9.104, 12.452], [0.448, 7.207, 16.996]]}, "run_times": ["melt and quench of 2 cells with the learned potential PET-MAD, 64 runs (162 atoms): 2,042 to 5,028 s each on 4 vCPUs (AMD EPYC, Intel Xeon).", "r²SCAN relaxation, 128 runs (162 atoms): 118 to 1,230 s each on 16 vCPUs (AMD EPYC, Intel Xeon).", "HSE06 single point, 4 runs (162 atoms): 370 to 527 s each on 16 vCPUs (AMD EPYC)."]}